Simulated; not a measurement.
{"series": "the step H in the O vacancy → the vacancy + H on a nearby anion, in a cell of charge +1, at the O vacancy of amorphous Al₂O₃ in a stack of orthorhombic Hf₀.₅Zr₀.₅O₂(100) on amorphous Al₂O₃, by its depth at interface 1, orthorhombic Hf₀.₅Zr₀.₅O₂(100) under amorphous Al₂O₃", "what_changes": "its depth, and with it the local bonds and strain, which differ from site to site", "about": "These values are gathered from the members' own records, and the series may have further members that aren't given here. A pair of members is compared in the methods that have both. The methods disagree on it if two put it in opposite orders, each by more than any stated margin, and it's otherwise too close to tell if one is within that margin. Signs are counted likewise. A percentage is null where the mean size is within the margin. Agreement between methods doesn't show that they're right.", "quantities": [{"quantity": "the barrier from the start, in eV", "methods_and_checks": ["Plane-wave PAW DFT, with waves that fade out about a cutoff of 510 eV and end at 561, the one k-point (¼, ¼, ¼) and 0.01 eV of Gaussian smearing. A learned potential proposed each route, and r²SCAN and HSE06 each relaxed its ends and its elastic band, unless a member's note says otherwise. The other hybrids are single points on HSE06's path, and the other functionals on r²SCAN's. Each member has its own lowest route, so the partner atoms can differ, as well as what the series changes. A route has a start and an end. Each is this route's own local minimum, with the reactants or the products side by side, and their lowest form can lie well under it. Against 10 measured activation energies of H₂'s reaction with dangling bonds and of the H's loss, with zero-point terms, HSE06 was 0.35 eV off on average (16% of their size). That missed our marks, but beat predicting no change between like cases. The others' mean misses were: HISS 0.36 eV (17%), r²SCAN 0.39 eV (18%). At the Si and Ge of a channel, its barriers counted from H₂ in the gas were on average 0.33 eV too low (21%), and its energies to free an H atom 0.48 eV too high (18%). Some of the measured barriers count from H₂ dissolved in the oxide, which could move that first error by 0.1 eV (6%) either way. Those are all in Si, SiGe, SiC or SiO₂, and no other material's, passivant's or step's energy was checked."], "members": [{"member": "at a depth of 0.7 Å (O253, which was bonded to two Al and one Hf)", "HSE06": 3.52, "HISS": 3.79, "r²SCAN": 3.63}, {"member": "at a depth of 1.3 Å (O223, which was bonded to three Al)", "note": "In r²SCAN the end lies under 0.03 eV below the top, and so is hardly a minimum.", "HSE06": 2.28, "HISS": 2.44, "r²SCAN": 2.35}, {"member": "at a depth of 2.3 Å (O217, which was bonded to three Al)", "note": "In r²SCAN another route's end, with the products placed otherwise, lies 0.06 eV under this one's, so the barrier from there is that much higher.", "HSE06": 3.37, "HISS": 3.67, "r²SCAN": 3.43}, {"member": "at a depth of 5.1 Å (O243, which was bonded to three Al)", "note": "In HSE06 and r²SCAN the program warned that an end may lie above its minimum, which would make the barrier from it too low.", "HSE06": 3.0, "HISS": 3.36, "r²SCAN": 3.05}], "agreement": {"margin": 0.05, "all methods": {"on_each_member's_sign": {"agree": 4, "disagree": 0}, "on_each_pair's_order": {"agree": 6, "disagree": 0}}, "HISS against HSE06": {"on_each_member's_sign": {"agree": 4, "disagree": 0}, "on_each_pair's_order": {"agree": 6, "disagree": 0}, "mean_difference": 0.272, "mean_absolute_difference_as_percent_of_the_mean_size": 9.0, "mean_absolute_difference_in_changes_between_members_as_percent_of_their_mean_size": 15.4}, "r²SCAN against HSE06": {"on_each_member's_sign": {"agree": 4, "disagree": 0}, "on_each_pair's_order": {"agree": 6, "disagree": 0}, "mean_difference": 0.0725, "mean_absolute_difference_as_percent_of_the_mean_size": 2.4, "mean_absolute_difference_in_changes_between_members_as_percent_of_their_mean_size": 4.6}}}, {"quantity": "the reverse barrier, in eV", "methods_and_checks": ["Plane-wave PAW DFT, with waves that fade out about a cutoff of 510 eV and end at 561, the one k-point (¼, ¼, ¼) and 0.01 eV of Gaussian smearing. A learned potential proposed each route, and r²SCAN and HSE06 each relaxed its ends and its elastic band, unless a member's note says otherwise. The other hybrids are single points on HSE06's path, and the other functionals on r²SCAN's. Each member has its own lowest route, so the partner atoms can differ, as well as what the series changes. A route has a start and an end. Each is this route's own local minimum, with the reactants or the products side by side, and their lowest form can lie well under it. Against 10 measured activation energies of H₂'s reaction with dangling bonds and of the H's loss, with zero-point terms, HSE06 was 0.35 eV off on average (16% of their size). That missed our marks, but beat predicting no change between like cases. The others' mean misses were: HISS 0.36 eV (17%), r²SCAN 0.39 eV (18%). At the Si and Ge of a channel, its barriers counted from H₂ in the gas were on average 0.33 eV too low (21%), and its energies to free an H atom 0.48 eV too high (18%). Some of the measured barriers count from H₂ dissolved in the oxide, which could move that first error by 0.1 eV (6%) either way. Those are all in Si, SiGe, SiC or SiO₂, and no other material's, passivant's or step's energy was checked."], "members": [{"member": "at a depth of 0.7 Å (O253, which was bonded to two Al and one Hf)", "HSE06": 0.37, "HISS": 0.42, "r²SCAN": 0.35}, {"member": "at a depth of 1.3 Å (O223, which was bonded to three Al)", "note": "In r²SCAN the end lies under 0.03 eV below the top, and so is hardly a minimum.", "HSE06": 0.09, "HISS": 0.12, "r²SCAN": 0.03}, {"member": "at a depth of 2.3 Å (O217, which was bonded to three Al)", "note": "In r²SCAN another route's end, with the products placed otherwise, lies 0.06 eV under this one's, so the barrier from there is that much higher.", "HSE06": 0.97, "HISS": 1.08, "r²SCAN": 0.81}, {"member": "at a depth of 5.1 Å (O243, which was bonded to three Al)", "note": "In HSE06 and r²SCAN the program warned that an end may lie above its minimum, which would make the barrier from it too low.", "HSE06": 0.31, "HISS": 0.29, "r²SCAN": 0.31}], "agreement": {"margin": 0.05, "all methods": {"on_each_member's_sign": {"agree": 3, "disagree": 0, "too_close_to_tell": 1}, "on_each_pair's_order": {"agree": 5, "disagree": 0, "too_close_to_tell": 1}}, "HISS against HSE06": {"on_each_member's_sign": {"agree": 4, "disagree": 0}, "on_each_pair's_order": {"agree": 6, "disagree": 0}, "mean_difference": 0.0425, "mean_absolute_difference_as_percent_of_the_mean_size": 12.1, "mean_absolute_difference_in_changes_between_members_as_percent_of_their_mean_size": 15.2}, "r²SCAN against HSE06": {"on_each_member's_sign": {"agree": 3, "disagree": 0, "too_close_to_tell": 1}, "on_each_pair's_order": {"agree": 5, "disagree": 0, "too_close_to_tell": 1}, "mean_difference": -0.06, "mean_absolute_difference_as_percent_of_the_mean_size": 13.8, "mean_absolute_difference_in_changes_between_members_as_percent_of_their_mean_size": 19.3}}}, {"quantity": "the reaction energy, in eV", "methods_and_checks": ["Plane-wave PAW DFT, with waves that fade out about a cutoff of 510 eV and end at 561, the one k-point (¼, ¼, ¼) and 0.01 eV of Gaussian smearing. A learned potential proposed each route, and r²SCAN and HSE06 each relaxed its ends and its elastic band, unless a member's note says otherwise. The other hybrids are single points on HSE06's path, and the other functionals on r²SCAN's. Each member has its own lowest route, so the partner atoms can differ, as well as what the series changes. A route has a start and an end. Each is this route's own local minimum, with the reactants or the products side by side, and their lowest form can lie well under it. Against 10 measured activation energies of H₂'s reaction with dangling bonds and of the H's loss, with zero-point terms, HSE06 was 0.35 eV off on average (16% of their size). That missed our marks, but beat predicting no change between like cases. The others' mean misses were: HISS 0.36 eV (17%), r²SCAN 0.39 eV (18%). At the Si and Ge of a channel, its barriers counted from H₂ in the gas were on average 0.33 eV too low (21%), and its energies to free an H atom 0.48 eV too high (18%). Some of the measured barriers count from H₂ dissolved in the oxide, which could move that first error by 0.1 eV (6%) either way. Those are all in Si, SiGe, SiC or SiO₂, and no other material's, passivant's or step's energy was checked."], "members": [{"member": "at a depth of 0.7 Å (O253, which was bonded to two Al and one Hf)", "HSE06": 3.15, "HISS": 3.37, "r²SCAN": 3.28}, {"member": "at a depth of 1.3 Å (O223, which was bonded to three Al)", "note": "In r²SCAN the end lies under 0.03 eV below the top, and so is hardly a minimum.", "HSE06": 2.18, "HISS": 2.32, "r²SCAN": 2.33}, {"member": "at a depth of 2.3 Å (O217, which was bonded to three Al)", "note": "In r²SCAN another route's end, with the products placed otherwise, lies 0.06 eV under this one's, so the barrier from there is that much higher.", "HSE06": 2.4, "HISS": 2.59, "r²SCAN": 2.62}, {"member": "at a depth of 5.1 Å (O243, which was bonded to three Al)", "note": "In HSE06 and r²SCAN the program warned that an end may lie above its minimum, which would make the barrier from it too low.", "HSE06": 2.69, "HISS": 3.07, "r²SCAN": 2.74}], "agreement": {"margin": 0.05, "all methods": {"on_each_member's_sign": {"agree": 4, "disagree": 0}, "on_each_pair's_order": {"agree": 6, "disagree": 0}}, "HISS against HSE06": {"on_each_member's_sign": {"agree": 4, "disagree": 0}, "on_each_pair's_order": {"agree": 6, "disagree": 0}, "mean_difference": 0.232, "mean_absolute_difference_as_percent_of_the_mean_size": 8.9, "mean_absolute_difference_in_changes_between_members_as_percent_of_their_mean_size": 23.4}, "r²SCAN against HSE06": {"on_each_member's_sign": {"agree": 4, "disagree": 0}, "on_each_pair's_order": {"agree": 6, "disagree": 0}, "mean_difference": 0.138, "mean_absolute_difference_as_percent_of_the_mean_size": 5.3, "mean_absolute_difference_in_changes_between_members_as_percent_of_their_mean_size": 16.6}}}]}